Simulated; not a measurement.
{"formula": "InSiS3", "space_group": "C2/m", "property": "Seebeck coefficient against doping and temperature", "of": {"carriers": "holes"}, "method": {"name": "Boltzmann equation at a constant relaxation time, on r²SCAN's bands with spin–orbit coupling and without rVV10", "program": "The DFT code and BoltzTraP2 26.3.1", "known_error": "In our only tests with gaps over 1 eV in r²SCAN, on three oxides and TiCoSb, whose gaps reach 2.2 eV, it fell short of all 14 measured coefficients, typically by a third. Our checks add no k-points between the lines that a note describes, so a value can occasionally be off by several times what they show, above all where many bands cross near an edge, as in a supercell."}, "notes": ["Each mass is that of one parabolic band with as many holes and the same conductivity or Seebeck coefficient.", "The values without an axis are for grains of all orientations side by side. In so low a symmetry the axes are the conductivity's principal ones, which are found anew at each doping and temperature.", "While one sign of carrier conducts, the coefficient depends on how the relaxation time changes with energy, and not on its length. The second set of values has scattering in proportion to the density of states, which in doped crystals missed measurements by more, nearly always falling short, and sometimes had the wrong sign.", "Doping only moves the Fermi level in the static crystal's bands, which is crude at 10²¹ per cm³. Phonon drag and polarons are left out, and whether the crystal can be so doped or so heated isn't calculated.", "The remaining notes are on the crystal's structure and ground state.", "The gap in r²SCAN+rVV10 is typically 20 to 30% too narrow, by our tests."], "caution": "Some of these results are doubtful; see the notes after them.", "structure": {"cell": {"a": 11.987, "b": 3.532, "c": 10.344, "beta": 91.49}, "sites": [["In", "4i", 0.0937, 0, 0.082], ["Si", "4i", 0.3942, 0, 0.2956], ["S", "4i", 0.1464, 0, 0.5897], ["S", "4i", 0.3091, 0, 0.1141], ["S", "4i", 0.4303, 0, 0.7359]], "relaxed_in": "r²SCAN+rVV10", "starting_structure": "a calculated one from the Alexandria database"}, "values": {"net_doping_per_cm3": [1e+18, 1e+19, 1e+20, 1e+21], "seebeck_coefficient_microvolt_per_K": {"300 K": [682, 484, 287, 103], "600 K": [746, 548, 350, 154], "900 K": [779, 581, 382, 185]}, "seebeck_coefficient_with_scattering_by_density_of_states_microvolt_per_K": {"300 K": [639, 441, 249, 84], "600 K": [732, 533, 337, 154], "900 K": [781, 583, 386, 195]}, "seebeck_coefficient_by_axis_microvolt_per_K": {"best conducting": {"300 K": [704, 506, 307, 115], "600 K": [762, 564, 365, 168], "900 K": [794, 596, 398, 199]}, "second": {"300 K": [650, 452, 256, 81], "600 K": [718, 519, 321, 127], "900 K": [748, 550, 352, 152]}, "third": {"300 K": [668, 469, 273, 84], "600 K": [718, 520, 321, 118], "900 K": [740, 542, 343, 140]}}, "conductivity_over_relaxation_time_1e18_per_ohm_m_s": {"300 K": [0.013, 0.13, 1.3, 11], "600 K": [0.011, 0.11, 1.0, 9.4], "900 K": [0.0091, 0.091, 0.9, 8.3]}, "conductivity_over_relaxation_time_by_axis_1e18_per_ohm_m_s": {"best conducting": {"300 K": [0.022, 0.22, 2.2, 21], "600 K": [0.02, 0.2, 2.0, 19], "900 K": [0.019, 0.19, 1.9, 18]}, "second": {"300 K": [0.012, 0.12, 1.1, 7.3], "600 K": [0.0072, 0.072, 0.7, 5.6], "900 K": [0.0054, 0.054, 0.53, 4.5]}, "third": {"300 K": [0.0064, 0.064, 0.62, 4.7], "600 K": [0.0043, 0.043, 0.42, 3.4], "900 K": [0.0032, 0.031, 0.31, 2.6]}}, "undoped_seebeck_coefficient_microvolt_per_K": {"900 K": -669}, "undoped_seebeck_coefficient_with_scattering_by_density_of_states_microvolt_per_K": {"900 K": -967}, "undoped_seebeck_coefficient_by_axis_microvolt_per_K": {"best conducting": {"900 K": -706}, "second": {"900 K": -840}, "third": {"900 K": 131}}, "undoped_conductivity_over_relaxation_time_1e18_per_ohm_m_s": {"900 K": 0.00016}, "undoped_conductivity_over_relaxation_time_by_axis_1e18_per_ohm_m_s": {"best conducting": {"900 K": 0.00036}, "second": {"900 K": 8.2e-05}, "third": {"900 K": 3.4e-05}}, "undoped_carriers_of_each_sign_per_cm3": {"900 K": 3700000000000000.0}, "fermi_level_below_the_valence_band_top_eV": {"300 K": [-0.14, -0.08, -0.02, 0.06], "600 K": [-0.34, -0.22, -0.1, 0.04], "900 K": [-0.56, -0.38, -0.2, 0.0]}, "conductivity_mass_in_electron_masses": {"300 K": [2.1, 2.1, 2.2, 2.5], "600 K": [2.7, 2.7, 2.7, 3.0], "900 K": [3.1, 3.1, 3.1, 3.4]}, "seebeck_mass_in_electron_masses": {"300 K": [4.3, 4.3, 4.3, 3.7], "600 K": [3.5, 3.5, 3.5, 3.2], "900 K": [3.0, 3.0, 3.0, 2.8]}, "highest_power_factor_over_relaxation_time_1e10_W_per_m_K2_s": {"300 K": 15, "600 K": 23, "900 K": 28}, "doping_at_that_power_factor_per_cm3": {"300 K": 4e+20, "600 K": 7e+20, "900 K": 1e+21}, "seebeck_coefficient_at_that_power_factor_microvolt_per_K": {"300 K": 173, "600 K": 183, "900 K": 185}, "gap_of_these_bands_eV": 1.86}, "ground_state": {"method": "r²SCAN+rVV10", "program": "dft", "energy_above_hull_meV_per_atom": 61, "magnetic_order": "none"}, "notes_on_the_results": {"notes": ["The bands have a gap of 1.86 eV, against a gap of 1.86 eV without spin–orbit coupling.", "Within 0.3 eV of their top, the valence bands have maxima at the zone-boundary point k = (0, 0, 0.5) (one valley) and at a point near k = (0.59, 0, 0.28) (2 valleys, 0.22 eV lower). Here k is in the reciprocal axes of the conventional cell. Valleys with a barrier of under 15 meV between them count as one. Where two bands cross, the interpolation can make the crossing look like a valley.", "The sums count the calculated bands' states within 1.2 eV of the band edges, with BoltzTraP2's limit on the Fermi function's argument (fd._FD_XMAX) set to 60. For the second set, our script finds the mean squared velocity at each energy in bins of 0.005 meV, on up to eight randomly shifted k-meshes.", "BoltzTraP2 interpolated the bands from 1,720 k-points that symmetry leaves distinct, and misses further points near the edges by about 1 meV. The crystal's lattice planes lie up to 10.3 Å apart, so each k-point near a band edge was put on a line of 16 across the zone, at right angles to those planes. As a check, the sums were repeated with lines of half as many, and with a Fourier series that is smoother from one line to the next, each time with other random shifts. That changes the given tables of Seebeck coefficients and conductivities by 2% or less, with a coefficient's size taken as at least 86 μV/K and at most 500.", "The undoped values hang on the gap, and the coefficient above all on the assumption that electrons and holes have the same relaxation time. At 900 K they hold only for a perfect crystal, since a real one's defects can outnumber so few carriers. At 300 and 600 K so few carriers cross the gap that they aren't given.", "The highest power factor is sought among the dopings of 10¹⁷ to 10²¹ per cm³ that give the coefficient the carriers' own sign, and leave the Fermi level within 0.5 eV of the gap. At 900 K it is still rising at one of those limits.", "The remaining notes are on the crystal's structure and ground state.", "The crystal lies 61 meV per atom above another structure of this formula, one built by analogy with a form of InSiTe₃, in space group P-31m."]}, "run_times": {"this_property": ["r²SCAN single point, 2 runs (10 atoms): 8 s (60 k-points) and 14 s (192 k-points) on 4 vCPUs (AMD EPYC).", "r²SCAN single point with band energies (10 atoms, 60 k-points, bands at 105 k-points): 8 s on 16 vCPUs (AMD EPYC).", "r²SCAN single point with band energies, 2 runs (10 atoms, 60 k-points): 9 s (bands at 44 k-points) and 11 s (bands at 33 k-points) on 4 vCPUs (AMD EPYC).", "r²SCAN+SOC single point with band energies, 3 runs (10 atoms, 60 k-points): from 9 s (bands at 60 k-points) to 53 s (bands at 262 k-points) on 16 vCPUs, summing to 76 s.", "r²SCAN+SOC single point with band energies, 6 runs (10 atoms, 60 k-points): from 23 s to 98 s (both of those: bands at 214 k-points) on 16 vCPUs (Intel Xeon), summing to 5.5 min.", "BoltzTraP2, band interpolation and Boltzmann transport, 3 runs (10 atoms, 8 bands): from 15 s (870 irreducible k-points) to 26 s (1,720 irreducible k-points) on 4 vCPUs (AMD EPYC), summing to 62 s.", "BoltzTraP2, band interpolation and search for valleys (10 atoms, 8 bands, 440 irreducible k-points): 4 s on 4 vCPUs (Intel Xeon).", "Together these used 2.0 vCPU-hours."]}}